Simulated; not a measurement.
{"formula": "AuSnNb2S4", "space_group": "P-3m1", "property": "plasma frequency and Fermi velocity", "method": {"name": "r²SCAN", "program": "The DFT code and BoltzTraP2 26.3.1", "known_error": "In our tests on 28 metals, its plasma frequencies missed the measured ones by 13% in the median and were mostly too high, most of all in the magnets Fe and FeSn, at 1.7 and 2.6 times the measured."}, "notes": ["BoltzTraP2 interpolated the bands from 1057 irreducible k-points. The sums over the Fermi surface are at 300 K, without spin–orbit coupling. The plasma frequency is Drude's, unscreened. All electrons are taken to have one mean free path λ, which isn't calculated. Correlations that make electrons heavier are left out."], "values": {"plasma_frequency_eV": 3.39, "rms_fermi_velocity_1e5_m_per_s": 6.24, "resistivity_times_mean_free_path_1e-16_ohm_m2": 32.1, "lowest_plasma_frequency_eV": 1.64, "highest_plasma_frequency_eV": 3.99, "resistivity_times_mean_free_path_along_best_axis_1e-16_ohm_m2": 24.2, "resistivity_times_mean_free_path_along_worst_axis_1e-16_ohm_m2": 94.3}, "structure": {"cell": {"a": 3.351, "c": 16.434}, "sites": [["Au", "1a", 0, 0, 0], ["Sn", "1b", 0, 0, 0.5], ["Nb", "2d", "1/3", "2/3", 0.2348], ["S", "2c", 0, 0, 0.1411], ["S", "2c", 0, 0, 0.3287]], "relaxed_in": "r²SCAN", "starting_structure": "a calculated one from the Open Quantum Materials Database"}, "ground_state": {"method": "r²SCAN", "program": "dft", "energy_above_hull_meV_per_atom": 25, "magnetic_order": "none"}, "notes_on_the_results": {"notes": ["The plasma frequency is 3.99 eV in the ab plane and 1.64 along c, with a root mean square of 3.39. On their own k-mesh, these sums have 0.23 states per eV and atom at the Fermi level.", "The resistivity times λ is 24.2 × 10⁻¹⁶ Ω m² in the ab plane and 94.3 along c, with a harmonic mean of 32.1."]}, "run_times": {"this_property": ["r²SCAN single point with band energies (8 atoms, 288 k-points, bands at 62 k-points): 14 s on 4 vCPUs (AMD EPYC).", "r²SCAN single point with band energies, 6 runs (8 atoms, 288 k-points): from 8 s (bands at 320 k-points) to 18 s (bands at 1,057 k-points) on 16 vCPUs, summing to 74 s.", "BoltzTraP2, band interpolation and Boltzmann transport, 4 runs (8 atoms, 4 bands): from 5 s (62 irreducible k-points) to 10 s (1,057 irreducible k-points) on 4 vCPUs (AMD EPYC), summing to 31 s.", "Together these used 23 vCPU-minutes."]}}